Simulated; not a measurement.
{"formula": "C28H16Cu2FeN12", "space_group": "P-1", "property": "point defect", "of": {"defect": "Fe vacancy"}, "method": {"name": "r²SCAN+rVV10 supercell at one k-point, searched from several starting structures in PBEsol, corrected for its size, and set against HSE06's band edges", "program": "VASP 6.6.1, with our DFT code for the band edges and the permittivity, and pydefect 0.10.1 for the correction"}, "notes": ["Charges from +2 to −2 were calculated, in a supercell of 118 atoms whose images lie 9.3 Å apart. There, at one mean-value k-point, away from Γ, VASP relaxed 14 defect structures with PBEsol, and then, with r²SCAN+rVV10, the best at each charge that the defect held. A relaxation stops, often at its first step in the second functional, once it is predicted to gain under 4 meV more in the first or 8 meV in the second, and that gain is counted. One that runs out of steps may have up to 50 meV left. The size correction (after Kumagai and Oba) uses a static permittivity of 3.6 to 4.7 by axis.", "Only the nearest neighbours are listed, so longer bonds may be left out.", "The remaining notes are on the crystal's structure and ground state.", "The gap in r²SCAN+rVV10 is typically 20 to 30% too narrow, by our tests."], "caution": "Some of these results are doubtful; see the notes after them.", "values": {"stable_charges": null, "transition_levels": null, "formation_energy_with_fermi_level_at_valence_band_top_eV": null, "formation_energy_with_fermi_level_in_mid_gap_eV": null}, "structure": {"cell": {"a": 6.69, "b": 7.605, "c": 13.37, "alpha": 75.41, "beta": 84.65, "gamma": 80.38}, "sites": [["Fe", "1a", 0, 0, 0], ["Cu", "2i", 0.4348, 0.398, 0.082], ["C", "2i", 0.0087, 0.8386, 0.2177], ["C", "2i", 0.0361, 0.6034, 0.7638], ["C", "2i", 0.0604, 0.2433, 0.6825], ["C", "2i", 0.0617, 0.7098, 0.6646], ["C", "2i", 0.0892, 0.6588, 0.3881], ["C", "2i", 0.1902, 0.5702, 0.8314], ["C", "2i", 0.2449, 0.7796, 0.6368], ["C", "2i", 0.2688, 0.242, 0.6592], ["C", "2i", 0.2742, 0.8943, 0.5364], ["C", "2i", 0.275, 0.2205, 0.0748], ["C", "2i", 0.3149, 0.651, 0.0364], ["C", "2i", 0.3172, 0.0879, 0.8375], ["C", "2i", 0.3939, 0.7401, 0.7091], ["C", "2i", 0.3969, 0.1599, 0.7389], ["N", "2i", 0.1166, 0.0879, 0.8591], ["N", "2i", 0.1721, 0.1294, 0.0511], ["N", "2i", 0.1988, 0.7872, 0.0223], ["N", "2i", 0.2175, 0.5731, 0.4399], ["N", "2i", 0.2918, 0.9892, 0.4547], ["N", "2i", 0.3662, 0.6381, 0.8052], ["H", "2i", 0.0557, 0.259, 0.3902], ["H", "2i", 0.1034, 0.4526, 0.2094], ["H", "2i", 0.1686, 0.8395, 0.1974], ["H", "2i", 0.1736, 0.4882, 0.9099], ["H", "2i", 0.3256, 0.3065, 0.5825], ["H", "2i", 0.4137, 0.0283, 0.9017], ["H", "2i", 0.4405, 0.8478, 0.2754], ["H", "2i", 0.4641, 0.2055, 0.3108]], "relaxed_in": "r²SCAN+rVV10", "starting_structure": "a measured one from the Crystallography Open Database"}, "ground_state": {"method": "r²SCAN+rVV10", "program": "our DFT code", "energy_above_hull_meV_per_atom": 283, "magnetic_order": "none"}, "notes_on_the_results": {"notes": ["The band edges are HSE06's, by our DFT code, 2.7 eV apart. Aligned by the mean electrostatic potential, HSE06's valence-band top lies 0.83 eV below r²SCAN+rVV10's, and its conduction-band bottom 0.39 eV above r²SCAN+rVV10's, whose gap is 1.50 eV with the supercell's settings. Unless it is said below, a deep level stays put while those edges move, so its depth changes by that edge's shift.", "The defect's levels aren't settled, since at a charge of −1 a run didn't finish or didn't settle, and at a charge of +2, 0 and −2 the whole cell rearranged. Started from the same rearrangement, the perfect supercell gains nothing that matters in PBEsol, so the rearrangement is the defect's own, and reaches too far for this cell.", "The study goes on without counting those runs of the defect, so none of the numbers below is settled. That leaves no calculated state at a charge of +2, −1 and −2, though one there may be stable. It may lie far lower, so any formation energy below may be far too high, and any charge beyond those that were calculated is a guess. The states that are counted give no level in the gap.", "At a charge of 0, one N atom nearby moves 1.1 Å away from the site, and then has 1 C at 1.17 Å, while 3 other N atoms move 0.8 to 1.0 Å, and two N have formed a bond of 1.26 Å.", "Formation energy, not settled: 6.22 eV with the Fermi level in mid-gap (6.22 eV at the valence-band top and 6.22 eV at the conduction-band bottom), with a chemical potential, counted from the element at 0 K, of −0.24 eV for Fe, in equilibrium with elemental C, solid FeN from the Materials Project, solid NH₃ from the Materials Project and solid C₃H₆N₆. By these energies the crystal can't form from H₂ and N₂ at 1000 K and 1 bar (−0.71 eV for H and −1.03 eV for N), so, of the growths that its competing phases allow, the one that needs the least of those gases is taken, whether or not it is the best. These energies put the crystal 283 meV per atom above its competing phases of other formulas, so it is taken as level with them, which narrows the chemical potentials' range or fixes them.", "At a charge of +2, 0, −1 and −2 at least one starting structure didn't settle, or rearranged the whole cell, and is left out.", "These further numbers aren't settled. A state at a charge of −2 isn't counted, since the whole cell rearranged. If it is counted, then by r²SCAN+rVV10's own states, at 0 and −2, (0/−2) lies 0.99 eV above the valence-band top. The formation energy in mid-gap is then 5.47 eV, under the conditions of growth that favour the defect most.", "The remaining notes are on the crystal's structure and ground state.", "Its volume ends 6% smaller than in the measured structure from which it began. The calculation leaves out thermal and zero-point expansion."], "on_the_method": {"known_error": "This sort of defect wasn't checked systematically, but donors' levels deeper than 0.1 eV were 0.4 eV from measured ones on average, and anion vacancies' 0.6 eV; formation energies were 0.5 eV off for Schottky and Frenkel pairs, nearly all in halides, and a like calculation of neutral oxygen vacancies was 0.8 eV off."}}, "run_times": {"this_property": ["Our DFT code, r²SCAN single point, 2 runs (59 atoms): 10 s (18 k-points) and 24 s (80 k-points) on 16 vCPUs (AMD EPYC).", "Our DFT code, r²SCAN single point with band energies, 4 runs (59 atoms): from 16 s (18 k-points, bands at 15 k-points) to 33 s (18 k-points, bands at 88 k-points) on 16 vCPUs (AMD EPYC), summing to 95 s.", "Our DFT code, HSE06 single point with band energies (59 atoms, 18 k-points, bands at 6 k-points): 7.2 min on 32 vCPUs (AMD EPYC).", "Our DFT code, r²SCAN DFPT Γ-point phonons, permittivity and Born charges with their ground state (59 atoms, 40 k-points, further k-points of its own for the field's response): 7.5 min on 16 vCPUs (Intel Xeon).", "pydefect, finite-size charge corrections, 12 runs: 2 to 4 s each on 4 vCPUs (AMD EPYC), summing to 37 s.", "Its runs, timed or not, include those on the perfect crystal, and any on an element, but not those behind its hull of competing phases."]}}